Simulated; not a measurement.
{"formula": "Sr3CaCoO6", "space_group": "R-3c", "property": "phonon spectrum", "method": {"name": "harmonic phonons by finite displacements in r²SCAN+U", "program": "The DFT code for the forces and phonopy 4.13 for the interpolation, with our own scripts for the force constants and sums", "known_error": "In our tests of r²SCAN on magnetic insulators, mostly with a U, the highest optical frequency at Γ, without any longitudinal shift, was typically 1% from the measured one and at worst 35% (17 crystals), and the entropy, which lacks the spins' part, up to 22% too low (4)."}, "notes": ["The force constants are from frozen waves at 6 distinct wavevectors, on a superlattice that is at least 13 Å across.", "Its magnetic state has less symmetry than its space group, as has any distortion that comes with it, which can split modes, and where it makes two kinds of one named point, the softer is listed.", "The LO–TO splitting is from Born charges and ε∞ found by perturbation theory with PBEsol+U, on the crystal as relaxed in PBEsol+U, with a U of 3.32 eV on Co, so the longitudinal modes and the highest frequency are less sure than the rest.", "The optical frequencies at Γ are without the shift of the longitudinal modes.", "The sums over the modes are given whether or not the crystal survives to each temperature, and leave out anharmonicity, thermal expansion and the spins' part.", "An instability between the calculated wavevectors could be missed, as could a weak one to a uniform strain.", "The Debye temperature is that of a Debye spectrum with the same mean frequency, and can lie far from the usual one, which rests on the sound waves.", "The dispersion's lines are in the reciprocal axes of the conventional cell, and run from Γ up to the wave that doubles the primitive cell. A point with * is interpolated, which is least sure for the lowest branches, and can make a real mode imaginary. At ζ = 0 the longitudinal modes have their shift for that direction. The moments make some equivalent directions unlike. Each line is only one of those, and its indices don't say which.", "Wavevectors q are in the reciprocal axes of the conventional cell.", "The remaining notes are on the crystal's structure and ground state.", "In our tests on oxides, the gap in r²SCAN with a U missed measured ones by 0.5 eV on average, and was about as often too wide as too narrow.", "r²SCAN+U can choose the wrong magnetic order, or give one to a crystal that really has none."], "caution": "Some of these results are doubtful; see the notes after them.", "structure": {"cell": {"a": 9.596, "c": 11.311}, "sites": [["Sr", "18e", 0.3661, 0, 0.25], ["Ca", "6a", 0, 0, 0.25], ["Co", "6b", 0, 0, 0], ["O", "36f", 0.0219, 0.1734, 0.3991]], "relaxed_in": "r²SCAN+U (U = 2.3 eV on Co)", "starting_structure": "a guess, made by putting other elements into another crystal's structure, and relaxing or resizing it with learned potentials"}, "values": {"has_imaginary_modes": false, "highest_frequency_cm-1": 571, "optical_frequencies_at_gamma_cm-1": [116, 120, 120, 121, 121, 124, 126, 126, 132, 163, 163, 164, 166, 168, 169, 179, 198, 199, 205, 208, 208, 214, 217, 237, 243, 244, 244, 279, 285, 291, 299, 312, 321, 330, 331, 363, 368, 369, 378, 385, 388, 389, 389, 394, 394, 417, 419, 430, 433, 443, 452, 461, 461, 463, 466, 468, 474, 491, 502, 510, 529, 530, 551], "highest_longitudinal_frequency_at_gamma_cm-1": 570, "frequencies_at_zone_boundary_cm-1": {"q = (1/2, 0, 1/2)": [79, 80, 88, 88, 121, 122, 126, 127, 132, 133, 138, 139, 148, 149, 156, 156, 169, 170, 187, 190, 201, 202, 212, 212, 219, 221, 228, 229, 230, 234, 294, 294, 306, 308, 312, 313, 337, 339, 356, 356, 373, 376, 386, 387, 391, 395, 406, 408, 418, 419, 424, 429, 444, 448, 449, 454, 477, 477, 491, 491, 504, 507, 543, 544, 552, 556], "q = (0, 1/2, 1)": [98, 102, 104, 106, 107, 114, 117, 117, 125, 130, 136, 149, 150, 153, 156, 159, 162, 169, 191, 196, 202, 204, 207, 208, 210, 217, 222, 246, 252, 261, 279, 281, 294, 299, 306, 314, 328, 332, 343, 355, 364, 371, 376, 385, 397, 399, 401, 409, 417, 417, 425, 430, 441, 448, 456, 465, 473, 487, 495, 498, 500, 510, 534, 549, 550, 570], "q = (0, 0, 3/2)": [112, 112, 116, 116, 118, 118, 128, 128, 130, 130, 138, 138, 141, 141, 150, 150, 172, 172, 201, 201, 202, 202, 204, 204, 219, 219, 226, 226, 228, 228, 292, 292, 301, 301, 315, 315, 331, 331, 339, 339, 349, 349, 382, 382, 395, 395, 419, 419, 421, 421, 424, 424, 426, 426, 445, 445, 487, 487, 524, 524, 535, 535, 536, 536, 541, 541]}, "dispersion_cm-1": {"(ζ, 0, 0)": {"ζ = 0": [0, 0, 0, 116, 120, 121, 121, 122, 124, 126, 126, 132, 163, 164, 164, 166, 168, 169, 179, 198, 204, 205, 208, 214, 217, 237, 240, 244, 244, 275, 280, 285, 291, 299, 312, 321, 330, 331, 363, 368, 374, 378, 386, 388, 389, 390, 394, 394, 417, 427, 430, 433, 443, 461, 461, 462, 463, 466, 473, 491, 498, 506, 528, 530, 551, 562], "ζ = 3/4*": [94, 94, 99, 100, 115, 118, 122, 126, 132, 133, 139, 140, 149, 151, 156, 158, 161, 170, 176, 200, 202, 204, 205, 211, 213, 221, 224, 245, 249, 259, 278, 282, 292, 302, 304, 317, 328, 333, 338, 346, 365, 373, 379, 382, 393, 398, 406, 407, 417, 426, 427, 433, 437, 442, 449, 462, 486, 487, 495, 497, 507, 521, 532, 548, 554, 558], "ζ = 3/2": [98, 102, 104, 106, 107, 114, 117, 117, 125, 130, 136, 149, 150, 153, 156, 159, 162, 169, 191, 196, 202, 204, 207, 208, 210, 217, 222, 246, 252, 261, 279, 281, 294, 299, 306, 314, 328, 332, 343, 355, 364, 371, 376, 385, 397, 399, 401, 409, 417, 417, 425, 430, 441, 448, 456, 465, 473, 487, 495, 498, 500, 510, 534, 549, 550, 570]}, "(ζ, ζ, 0)": {"ζ = 0": [0, 0, 0, 116, 120, 121, 121, 121, 124, 126, 126, 132, 163, 164, 164, 166, 168, 169, 179, 198, 204, 205, 208, 214, 217, 237, 240, 243, 244, 274, 280, 285, 291, 299, 312, 321, 330, 331, 363, 368, 371, 378, 387, 388, 389, 390, 394, 394, 418, 426, 430, 433, 443, 455, 461, 461, 463, 466, 474, 491, 497, 509, 529, 530, 551, 567], "ζ = 1/3*": [75, 78, 104, 110, 111, 114, 121, 126, 129, 133, 140, 143, 147, 150, 154, 157, 159, 170, 174, 201, 202, 205, 208, 211, 214, 224, 230, 245, 252, 258, 282, 285, 295, 297, 301, 321, 324, 338, 342, 359, 367, 374, 378, 385, 394, 398, 403, 409, 410, 420, 424, 429, 440, 452, 459, 462, 468, 480, 489, 497, 506, 511, 533, 541, 550, 570], "ζ = 1/2": [98, 102, 104, 106, 107, 114, 117, 117, 125, 130, 136, 149, 150, 153, 156, 159, 162, 169, 191, 196, 202, 204, 207, 208, 210, 217, 222, 246, 252, 261, 279, 281, 294, 299, 306, 314, 328, 332, 343, 355, 364, 371, 376, 385, 397, 399, 401, 409, 417, 417, 425, 430, 441, 448, 456, 465, 473, 487, 495, 498, 500, 510, 534, 549, 550, 570]}, "(0, 0, ζ)": {"ζ = 0": [0, 0, 0, 116, 120, 121, 121, 121, 124, 126, 126, 132, 163, 163, 166, 168, 169, 176, 179, 198, 199, 205, 208, 208, 214, 217, 237, 243, 244, 244, 280, 285, 291, 299, 312, 330, 331, 363, 368, 369, 378, 385, 386, 388, 389, 390, 393, 394, 418, 419, 430, 433, 452, 456, 461, 463, 466, 468, 474, 491, 500, 510, 529, 530, 551, 570], "ζ = 3/4*": [75, 76, 107, 110, 111, 120, 120, 124, 128, 128, 134, 145, 154, 156, 156, 161, 163, 167, 194, 196, 202, 204, 205, 207, 219, 219, 224, 231, 237, 238, 288, 291, 295, 311, 321, 321, 326, 334, 342, 347, 365, 373, 378, 382, 393, 394, 408, 410, 423, 424, 427, 432, 443, 443, 455, 457, 474, 484, 488, 497, 499, 530, 536, 541, 549, 568], "ζ = 3/2": [112, 112, 116, 116, 118, 118, 128, 128, 130, 130, 138, 138, 141, 141, 150, 150, 172, 172, 201, 201, 202, 202, 204, 204, 219, 219, 226, 226, 228, 228, 292, 292, 301, 301, 315, 315, 331, 331, 339, 339, 349, 349, 382, 382, 395, 395, 419, 419, 421, 421, 424, 424, 426, 426, 445, 445, 487, 487, 524, 524, 535, 535, 536, 536, 541, 541]}}, "density_of_states": {"bin_width_cm-1": 40, "percent_of_modes": [0, 1, 8, 14, 7, 13, 2, 8, 6, 10, 10, 7, 7, 6, 1]}, "mean_frequency_cm-1": 301, "mean_frequency_by_element_cm-1": {"Sr": 147, "Ca": 267, "Co": 322, "O": 379}, "debye_temperature_of_the_mean_frequency_K": 577, "widest_gap_cm-1": 0, "zero_point_energy_meV_per_atom": 55.9, "vibrational_free_energy_meV_per_atom": {"50 K": 56, "100 K": 54, "200 K": 44, "298 K": 26, "600 K": -67, "1000 K": -249}, "vibrational_entropy_J_per_K_mol_atoms": {"50 K": 1.1, "100 K": 5.0, "200 K": 13.9, "298 K": 21.4, "600 K": 37.1, "1000 K": 49.4}, "isochoric_heat_capacity_J_per_K_mol_atoms": {"50 K": 2.9, "100 K": 8.8, "200 K": 16.9, "298 K": 20.5, "600 K": 23.7, "1000 K": 24.5}, "isochoric_specific_heat_at_298_K_J_per_g_K": 0.494, "mean_on_site_force_constant_N_per_m": {"Sr": 126, "Ca": 192, "Co": 428, "O": 147}, "rms_displacement_along_one_axis_at_298_K_Å": {"Sr": 0.074, "Ca": 0.071, "Co": 0.057, "O": 0.079}, "rms_displacement_along_one_axis_at_0_K_Å": {"Sr": 0.038, "Ca": 0.043, "Co": 0.034, "O": 0.056}, "rms_displacement_by_axis_at_298_K_Å": {"Sr": {"c": 0.075, "perpendicular to c": 0.073}, "Ca": {"c": 0.061, "perpendicular to c": 0.075}, "Co": {"c": 0.055, "perpendicular to c": 0.058}, "O": {"c": 0.075, "perpendicular to c": 0.081}}}, "ground_state": {"method": "r²SCAN+U", "program": "dft", "energy_above_hull_meV_per_atom": 0, "magnetic_order": "ferromagnetic", "kind_of_order_is_decided_in_this_method": false}, "notes_on_the_results": {"notes": ["The zone's boundary is listed only where a wave doubles the cell. The softest mode there has 67% of its kinetic energy on Sr, 15% on O and 10% on Ca, and moves the atoms mostly perpendicular to c. Sr moves furthest.", "The spectrum has no gap wider than 6 cm⁻¹.", "The forces are those of its calculated ferromagnetic order at 0 K.", "Its d or f orbitals are ordered, and how its modes split depends on which of their states the search found.", "The remaining notes are on the crystal's structure and ground state.", "The magnetic order is undecided, since the lowest states are too close to rank with confidence.", "The gap depends on the order: in r²SCAN+U and on the same k-points, another state, with opposed spins and no net moment, has a gap that is 0.11 eV wider."]}, "run_times": {"this_property": ["r²SCAN+U single point, 162 runs (spin-polarised): from 29 s (22 atoms, 96 k-points) to 3.3 min (44 atoms, 48 k-points) on 16 vCPUs (AMD EPYC), summing to 4.9 h.", "PBEsol+U single point, 4 runs (22 atoms, spin-polarised): from 13 s (16 k-points, light settings) to 25 s (32 k-points) on 4 vCPUs (AMD EPYC), summing to 72 s.", "PBEsol+U search for the lowest filling of the orbitals, 2 runs (22 atoms, 12 k-points, spin-polarised, light settings): 12 s to 2.0 min each on 4 vCPUs (AMD EPYC).", "PBEsol+U relaxation, 2 runs (22 atoms, spin-polarised): 24 s (128 k-points, 2 steps) and 30 s (32 k-points, 7 steps) on 16 vCPUs (AMD EPYC).", "PBEsol+U single point with band energies, 2 runs (22 atoms, 128 k-points, spin-polarised): 22 s (bands at 26 k-points) and 33 s (bands at 89 k-points) on 16 vCPUs (AMD EPYC).", "PBEsol+U DFPT permittivity and Born charges with their ground state (22 atoms, 80 k-points, further k-points of its own for the field's response, spin-polarised): 4.1 min on 16 vCPUs (AMD EPYC).", "phonopy, phonon spectrum and thermal properties from given force constants (22 atoms): 13 s on 4 vCPUs (Intel Xeon).", "phonopy, phonon density of states from given force constants (22 atoms): 4 s on 4 vCPUs (Intel Xeon).", "phonopy, phonon dispersion from given force constants (22 atoms): 2 s on 4 vCPUs (Intel Xeon).", "Together these used 81 vCPU-hours."]}}